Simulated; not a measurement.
{"formula": "RbSb", "space_group": "P2_12_12_1", "property": "relaxed structure and ground state", "method": {"name": "optB88-vdW", "program": "VASP 6.6.1", "in_general": "The crystal is relaxed with density functional theory in VASP, a plane-wave PAW code, using optB88-vdW, a nonlocal van der Waals functional, with spin. DFT starts from a learned potential's guess (PET-MAD or PET-OMat) where that lies near the starting structure, and from the starting structure too where the guess goes far. A few collinear magnetic orders are tried wherever a moment survives, and the relaxation keeps the starting symmetry unless such an order lowers it. All this is at 0 K, for perfectly ordered crystals, without zero-point energy, spin–orbit coupling or a Hubbard U. VASP gives the energies, forces and stresses, and our own optimiser moves the atoms and the cell, with the stress corrected for the finite cutoff."}, "structure": {"cell": {"a": 7.242, "b": 7.292, "c": 12.811}, "sites": [["Rb", "4a", 0.0912, 0.0999, 0.4183], ["Rb", "4a", 0.1746, 0.3407, 0.7863], ["Sb", "4a", 0.09, 0.5513, 0.5343], ["Sb", "4a", 0.176, 0.167, 0.1231]], "relaxed_in": "optB88-vdW", "starting_structure": "a measured one from the Crystallography Open Database", "before_relaxation": {"space_group": "P2_12_12_1", "cell": {"a": 7.197, "b": 7.315, "c": 12.815}, "sites": [["Rb", "4a", 0.0926, 0.1028, 0.4169], ["Rb", "4a", 0.1744, 0.3443, 0.7866], ["Sb", "4a", 0.0897, 0.5551, 0.5341], ["Sb", "4a", 0.174, 0.1701, 0.1194]]}}, "values": {"volume_Å3_per_atom": 42.28, "density_g_per_cm3": 4.07, "formation_energy_eV_per_atom": -0.506, "band_gap_eV": 0.58, "least_direct_gap_eV": 0.58, "magnetic_order": "none"}, "measured": ["Measured at an unlisted temperature: a = 7.197 Å, b = 7.315 Å and c = 12.815 Å (Zeitschrift für Naturforschung B 34, 1678, 1979; COD 7221396). The relaxed volume is 0.3% larger. In the measured cell, the relaxed fractional coordinates put every atom within 0.06 Å of its measured place."], "notes_on_the_results": {"notes": ["Relaxed RbSb: space group P2_12_12_1, 16 atoms in the primitive cell, 42.28 Å³ per atom, 4.07 g/cm³", "Neighbours: Rb1 has 6 Sb at 3.61 to 3.86 Å and 2 Rb at 4.01 and 4.02 Å [1 more Sb at 4.27 Å]. Rb2 has 8 Sb (5 at 3.63 to 3.81 and 3 at 4.29 to 4.50 Å) and 6 Rb (2 at 4.01 to 4.02 and 4 at 4.53 to 4.73 Å). Sb1 has 2 Sb at 2.90 and 2.91 Å (117° apart) and 6 Rb at 3.61 to 3.84 Å [1 more Rb at 4.27 Å]. Sb2 has 2 Sb at 2.90 and 2.91 Å (109° apart) and 9 Rb at 3.68 to 4.60 Å.", "Formation energy: −0.506 eV per atom, from bcc Rb (space group Im-3m) and rhombohedral Sb (space group R-3m).", "Magnetism: no moments survive from a start with parallel spins.", "Band gap (optB88-vdW): 0.58 eV, direct, at Γ."]}, "run_times": {"this_calculation": ["VASP, optB88-vdW single point (16 atoms, 8 k-points, spin-polarised, light settings): 17 min on 32 vCPUs (AMD EPYC).", "The learned potential PET-OMat, finite-difference Hessian to precondition DFT's relaxation, 2 runs (16 atoms): 8 to 13 s each on 4 vCPUs.", "VASP, optB88-vdW relaxation, 2 runs (16 atoms): 13 min (36 k-points, 5 steps) and 17 min (18 k-points, 7 steps) on 32 vCPUs (AMD EPYC).", "VASP, optB88-vdW single point with band energies (16 atoms, 36 k-points, bands at 76 k-points): 9.9 min on 32 vCPUs (AMD EPYC).", "Together these used 30 vCPU-hours."]}}